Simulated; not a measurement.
{"formula": "RbFeF4", "space_group": "P4/mbm", "property": "refractive index and optical absorption", "method": {"name": "r²SCAN+U by independent particles, moved to HSE06's gap, without excitons, local fields, phonons or spin–orbit coupling", "program": "dft", "known_error": "We have no test on magnets, and in our tests on 54 other crystals with direct gaps over 1.2 eV, it missed the refractive index measured below the gap by 3% on average."}, "notes": ["In a magnet one shift for all transitions is crude, and those within an ion's own shell, which colour many such crystals, are missing.", "The onsets share the error of HSE06's gap. In our tests on 44 magnetic insulators of 3d metals, HSE06 missed the measured gap, mostly an edge of absorption, by 0.7 eV on average, and was usually too wide.", "The remaining notes are on the crystal's structure and ground state.", "A real form can lie above another if it is made at high pressure or temperature. DFT can also misrank two forms, as r²SCAN puts rutile above anatase, and hcp Co above bcc.", "In our tests on five chlorides and bromides, the gap in r²SCAN with a U was up to 1.5 eV too narrow. We have tested no fluoride, whose gap may be several eV too narrow.", "r²SCAN+U can choose the wrong magnetic order, or give one to a crystal that really has none."], "structure": {"cell": {"a": 5.363, "c": 6.443}, "sites": [["Rb", "2c", 0, 0.5, 0.5], ["Fe", "2a", 0, 0, 0], ["F", "4e", 0, 0, 0.2934], ["F", "4g", 0.1868, 0.6868, 0]], "relaxed_in": "r²SCAN+U (U = 2.5 eV on Fe)", "starting_structure": "a calculated one from the Materials Project"}, "values": {"refractive_index_at_long_wavelengths": 1.52, "electronic_permittivity": 2.3, "refractive_index_at_589_nm": 1.53, "refractive_index_at_589_nm_by_polarisation": {"across c": 1.53, "along c": 1.55}, "birefringence_at_long_wavelengths": 0.024, "birefringence_at_589_nm": 0.026, "abbe_number": 43, "onset_of_direct_absorption_at_1_per_μm_eV": 4.93, "onset_above_band_gap_eV": 0.0, "onset_of_direct_absorption_at_10_per_μm_eV": 5.86, "direct_absorption_at_589_nm_per_μm": 0, "efficiency_of_an_ideal_solar_cell_0.5_μm_thick_by_direct_absorption_percent": 0.0}, "ground_state": {"method": "r²SCAN+U", "program": "dft", "energy_above_hull_meV_per_atom": 7, "magnetic_order": "antiferromagnetic"}, "notes_on_the_results": {"notes": ["Every transition is moved up by 1.32 eV, which makes the least direct gap 4.93 eV, as in HSE06. That is also its band gap.", "The transition across r²SCAN+U's least direct gap is weak: its Kane energy 2|p|²/m is 0.08 eV, as a mean over polarisations (0.11 across c and 0.00 along c). Several states lie at each end, and the Kane energy is summed over those at one end. The first transition at that point whose mean Kane energy is 1 eV or more lies 1.39 eV higher.", "Some polarisation reaches 1 per μm at 4.93 eV, and at 5.12 eV all of them do, a spread of 0.19 eV. By axis, it is first reached at 4.93 eV across c and 5.12 eV along c.", "Up to 12 eV, the mean ε₂, smoothed, has 5 peaks, of which the lowest in energy and the most prominent are 0.96 at 6.0 eV, 2.5 at 6.5 eV, 2.1 at 7.9 eV and 0.80 at 9.1 eV.", "The remaining notes are on the crystal's structure and ground state.", "The crystal lies 7 meV per atom above another structure of this formula, a measured one (COD 1000439) in space group Pbcm."]}, "run_times": {"this_property": ["HSE06 single point with band energies (24 atoms, 16 k-points, bands at 3 k-points, spin-polarised): 42 s on 16 vCPUs (AMD EPYC).", "r²SCAN+U single point with independent-particle optics, 2 runs (24 atoms, 100 k-points, spin-polarised): 17 s (1 k-point for the optics, 64 empty bands) and 7.2 min (97 empty bands) on 16 vCPUs (AMD EPYC).", "Together these used 2.2 vCPU-hours."]}}